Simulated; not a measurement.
{"formula": "Zr2RhAu", "space_group": "Amm2", "property": "optical response and colour of a metal", "method": {"name": "r²SCAN", "program": "dft", "known_error": "In our tests on 21 metals, its reflectance near 633 nm missed the measured one by 4 percentage points in the median, but by 19 to 28 in copper, TiN and AuAl₂, and in an earlier test by 38 in VN."}, "notes": ["The spectrum is that of independent particles, without local fields or spin–orbit coupling. The free electrons' damping isn't calculated, but taken as 0.1 eV. The transitions between bands are smeared by 0.1 eV, and their lifetimes, which would smooth peaks and dips, are left out.", "A reflectance is a flat surface's at normal incidence, and the colour is that of its mirror reflection in daylight. They and ε are means over polarisations. The film is free-standing and has that mean ε, and the sunlight is AM1.5G. The sphere is far smaller than the wavelength, and a value for a range is a mean over photon energy.", "r²SCAN puts the filled d bands of Au too high, so any transitions from them begin too low, in a true metal by some tenths of an eV.", "The lowest plasmon is taken as the first energy at which ε₁ rises through zero with an ε₂ under 2, or under 5 if that zero is sharp. The strongest peak of energy loss can lie far higher. Over 8 eV ε₁ often grazes zero, so the plasmon can be many eV wide, and another zero could have counted. Its energy hasn't been tested against measurement."], "structure": {"cell": {"a": 4.335, "b": 3.403, "c": 10.448}, "sites": [["Zr", "2a", 0, 0, 0], ["Zr", "2b", 0.5, 0, 0.2884], ["Rh", "2a", 0, 0, 0.7445], ["Au", "2b", 0.5, 0, 0.5613]], "relaxed_in": "r²SCAN", "starting_structure": "a calculated one from the Alexandria database"}, "values": {"unscreened_plasma_energy_of_free_electrons_eV": 3.32, "least_unscreened_plasma_energy_over_polarisations_eV": 3.26, "polarisation_of_plasmon_and_onset": "none, as they are those of the mean ε", "lowest_plasmon_eV": 14.21, "interband_onset_eV": null, "reflectance_percent": {"450 nm": 49, "550 nm": 50, "633 nm": 54, "650 nm": 54}, "permittivity_at_633_nm": {"ε1": -0.15, "ε2": 19}, "interband_ε2": {"0.5 eV": 78, "0.75 eV": 56, "1 eV": 44, "1.25 eV": 34, "1.5 eV": 25, "2 eV": 18, "3 eV": 15, "5 eV": 8.7}, "plasmonic_quality_−ε1/ε2_at_633_nm": 0.01, "colour_CIELAB": {"L*": 76, "a*": 2, "b*": 2, "C*": 3}, "sunlight_absorbed_by_an_opaque_piece_percent": 43, "daylight_through_a_10_nm_film_percent": 26, "width_of_hyperbolic_range_eV": 0.0, "absorption_of_a_small_sphere_in_water_um2_per_um3": {"400 to 700 nm": 14, "700 to 1350 nm": 5.0}, "mean_interband_ε2_from_800_to_2500_nm": 45}, "ground_state": {"method": "r²SCAN", "program": "dft", "energy_above_hull_meV_per_atom": 6, "magnetic_order": "none"}, "notes_on_the_results": {"notes": ["The free electrons' plasma energy is 3.32 eV (3.3 along a, 3.4 along b and 3.3 along c). The mean ε₁ first rises through zero at 0.33 eV, but with an ε₂ of 100 that is too damped to count as a plasmon. The lowest zero that is sharp, or has little loss, is the plasmon at 14.21 eV.", "Up to 8 eV, the mean ε₂ of the transitions between bands has a local peak of 80 at 0.5 eV. It is already over 1 at 0.3 eV, the lowest energy that is looked at, so no onset is given. A clear window, in which it stays under 1 just above the plasmon, is looked for only where the plasmon lies under 5 eV.", "At 633 nm, by axis, ε is 5.0 + 18i along a, −7.8 + 19i along b and 2.4 + 19i along c. Depending on the polarisation, it reflects 48% along a, 62% along b and 51% along c, a contrast of 14 points.", "The absorption of a small sphere of it in water has no strong, clear peak between 0.5 and 5 eV, but rises to 61 μm² per μm³ by 5 eV. The sphere's plasmon needs ε₁ near −3.5 and a small ε₂.", "From 0.43 eV to 2.45 eV, ε₁ is negative for one polarisation and positive for another, and that is the widest of several such stretches. But to count as hyperbolic it has to be larger in size than ε₂ in both, and no such range is 0.05 eV wide. Within that stretch it comes nearest at 2.09 eV, where ε is 5.3 + 18i along a, −4.8 + 16i along b and 2.9 + 19i along c."]}, "run_times": {"this_property": ["r²SCAN single point with independent-particle optics (4 atoms, 756 k-points, 378-point k-mesh for the optics, 69 bands, k·p interpolation between the k-points): 51 s on 4 vCPUs (AMD EPYC)."]}}